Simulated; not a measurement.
{"property": "capture of carriers at a defect's level", "host": "orthorhombic Si₂N₂O", "formula": "Si2N2O", "space_group": "Cmc2_1", "defect": "Bi on a site of Si", "symbol": "Bi_Si", "level": "(+1/0)", "series": ["Capture at the levels of Bi_Si in orthorhombic Si₂N₂O", "Capture at the (+1/0) level of Bi_Si in orthorhombic Si₂N₂O, alone and with a neighbouring defect", "Capture at the (+1/0) level of defects on a site of Si in orthorhombic Si₂N₂O", "Capture at the (+1/0) level of Bi on a cation's site, in several hosts"], "method": "Every value is calculated by DFT, and not measured, in our plane-wave PAW DFT code. Each is under its method's name: the screened hybrid HSE06; DD-r²SCAN, which is r²SCAN with a share of 1/ε∞ = 0.311 of unscreened exact exchange; the middle-range hybrid HISS; or plain r²SCAN, whose gap is too narrow. The cell has 160 sites, on r²SCAN's lattice, with one mean-value k-point and smooth cutoffs centred on 510 eV (HSE06 and HISS) and 540 eV (DD-r²SCAN and r²SCAN). Each charge's start came from a search of many sites, shapes and spins in r²SCAN and HSE06. HSE06 relaxed those starts. To find two states that a downhill path joins, one charge's structure is then given the other charge and relaxed. Each method relaxed both states at those spins, and followed each along the line through the minima, with closed shells kept unpolarised. Lower electronic states were searched for at both minima's structures, and not at the other points. The points take a looser SCF tolerance than the default, which moved a test's energy by under 0.2 meV. Where the carrier leaves its orbital on the defect, the difference of the two curves is extended as a straight line. Levels have Kumagai and Oba's correction (Phys. Rev. B 89, 195205), and count from that method's own band edges. The ions beyond the cell are added, as a second vibration that a point charge displaces, to the relaxation energies, Huang–Rhys factors, light, barriers and cross-sections. Cross-sections follow Alkauskas, Yan and Van de Walle (Phys. Rev. B 90, 075202), on each method's anharmonic curves. All take HSE06's electron–phonon coupling with the bands within 26 meV of the edge, uncorrected for the cell's charge, and a point charge's Sommerfeld factor at HSE06's harmonic mean mass. That analysis is by our own code. There is no spin–orbit coupling, dispersion term, vibrational entropy or narrowing of the gap by vibrations.", "lab_check": {"result": "This kind missed most of the marks that were set before it was compared with measurements. Only its levels passed. The figures are HSE06's, mostly for Si, Ge and GaN, and no gate oxide or silicon nitride was checked.", "levels": "Passed in HSE06 and DD-r²SCAN, and missed in the other two. 55 of 57 were found, and missed by 0.13 eV on average (10% of the gap), and by up to 0.67. DD-r²SCAN's missed by 0.13, HISS's by 0.18 and r²SCAN's by 0.28. Differences within a host missed by 0.14 eV, which is 90% of their mean size, though those over 0.2 eV had the right sign in 93% of pairs. The only three in oxides (Ga₂O₃ and ZnO) were all about 0.4 eV too shallow (34 to 71% of their depth). HSE06's gaps of GaN and AlN are 8% too narrow, and the other hybrids' 5 to 16% too wide. Oxides' gaps may be further off.", "relaxation_energies": "Missed. 20 were too large by 0.17 eV on average (53% of the measured mean), as an offset and not a factor, and the other hybrids' were larger still. In GaN about 0.07 eV of that comes from how the measured ones are defined. Changes within a host were good to 28%, and those over 0.1 eV had the right sign in 96% of pairs. Ten phonon energies were 37% too low, largely as they leave out the ions beyond the cell.", "light": "Missed. All 16 energies were too low, by 0.45 eV on average (17%; DD-r²SCAN's missed by 12% and HISS's by 11%) and by up to 1.3 in ZnO, though changes over 0.2 eV within a host all had the right sign. Ten widths in GaN were within 11% on average, but their order was unreliable.", "cross_sections": "Missed badly. 30 of 44 got a value. The 16 that release under three times their relaxation energy were off by a median factor of 10, and by up to 10⁵. The other 14 were off by a median factor of about 6,000, and by up to 10¹⁰ or more, nearly all too low, as were all 7 at attractive centres.", "barriers": "Missed. The cross-sections' own had a value for only 11, which missed by 0.02 eV on average, or as much as their size. Of the 16 classical barriers on the curves, 8 were under 0.1 eV, and the rest were 0.12 to 2.3 eV. So a high barrier or a small cross-section here doesn't show that the real capture is slow."}, "known_error": "A random sample, of 69 levels of 25 defects, was repeated in HSE06 in a cell about twice as large, at one k-point. In gaps over 2 eV the levels moved by 0.3% of the gap on average, the relaxation energies by 1.5% of their mean and the barriers by 5% of theirs. In narrower gaps those were 1.3%, 7% and 27%, the last mostly in a few cases. Cross-sections typically moved under twofold, but at worst by over 10⁵ (in Ge). By the later, fuller set of those repeats, about one in nine distances between the minima, and one in seven Huang–Rhys factors, moved by 10% or more. Searching 26 crossings in all coordinates changed their barriers by about 20% of their mean, and lowered 5 by over 0.1 eV. In a small cell, VASP's HSE06 repeated 172 sums of the two relaxation energies to 0.3% of their mean in the wider gaps, and to 0.5% in the narrower. In one more it ended in another electronic state, and was 55% higher. A barrier that rests on an extended curve is rough. Searching 47 defects again, with three times the random moves, found a state that was over 0.1 eV lower at 5 of their 154 stable charges (3%), all in oxides.", "definitions": "Q is the mass-weighted distance along the straight line from the higher charge's minimum (x = 0) to the lower's (x = 1). A charge's relaxation energy is its energy at the other's structure above its own minimum. Its phonon energy is from the cell's curvature along Q about that minimum, and its Huang–Rhys factor counts the phonons in its relaxation. A barrier on the curves is the least classical energy at which the two states meet, with the carrier at its band's edge. Tunnelling or a crossing off the line can make a real activation energy far lower, and a repulsive centre's field adds to it. Marcus's is (released − λ)²/4λ, for the mean relaxation energy λ, where the two are within twofold. A capture is inverted if it releases more than the final charge's relaxation energy. Light's energies are vertical ones, between the level and that band's edge. They're given where they lie in the gap and both charges keep the carrier on the defect, and don't show that it glows. A width is at half height, for a Gaussian. It takes one vibration along the line for all those in the cell, and so is narrower than they would give wherever soft and stiff ones both take part. A cross-section is for direct capture by many phonons alone, into one final structure, and is the coefficient over √(3kT/m), with the density-of-states mass. It leaves out capture through excited or hydrogen-like states, other vibrations, Auger capture and light, so a real one can be far larger. The carrier is taken to be in its band, though many oxides trap holes by themselves. A host's atom between the sites, with an empty site beside it, has sometimes just swung aside by about 1 Å, with its bonds whole. A small v is a vacancy.", "band_gap_eV": {"HSE06": 6.6, "DD-r²SCAN": 8.05, "HISS": 7.43, "r²SCAN": 5.63}, "level_above_valence_band_eV": {"HSE06": 1.9, "DD-r²SCAN": 2.72, "HISS": 2.49, "r²SCAN": 1.15}, "distance_between_the_minima_u½Å": {"HSE06": 3.9, "DD-r²SCAN": 4.15, "HISS": 4.2, "r²SCAN": 3.63}, "longest_move_of_an_atom_Å": {"HSE06": 0.38, "DD-r²SCAN": 0.42, "HISS": 0.43, "r²SCAN": 0.35}, "part_of_each_relaxation_energy_from_ions_beyond_the_cell_eV": 0.24, "states": [{"charge": 1, "net_spin_μB": 0, "structure_in_HSE06": "One Bi lies on a 4-fold site of Si, with 1 O at 1.97 Å and 3 N at 2.00 to 2.02 Å.", "relaxation_energy_eV": {"HSE06": 1.15, "DD-r²SCAN": 1.32, "HISS": 1.37, "r²SCAN": 0.95}, "phonon_energy_meV": {"HSE06": 22, "DD-r²SCAN": 22, "HISS": 23, "r²SCAN": 22}, "Huang_Rhys_factor": {"HSE06": 43.0, "DD-r²SCAN": 50.0, "HISS": 52.0, "r²SCAN": 35.0}}, {"charge": 0, "net_spin_μB": 1, "structure_in_HSE06": "One Bi lies 0.36 Å from a 4-fold site of Si, with 1 O at 2.10 Å and 3 N at 2.10 to 2.12 Å.", "relaxation_energy_eV": {"HSE06": 1.19, "DD-r²SCAN": 1.33, "HISS": 1.37, "r²SCAN": 1.06}, "phonon_energy_meV": {"HSE06": 24, "DD-r²SCAN": 25, "HISS": 25, "r²SCAN": 24}, "Huang_Rhys_factor": {"HSE06": 41.0, "DD-r²SCAN": 45.0, "HISS": 46.0, "r²SCAN": 36.0}}], "electron_capture": {"reaction": "Bi_Si(+1) + e⁻ → Bi_Si(0)", "centre": "attractive", "energy_released_eV": {"HSE06": 4.7, "DD-r²SCAN": 5.33, "HISS": 4.94, "r²SCAN": 4.48}, "barrier_rests_on_an_extended_curve_in": "HSE06, DD-r²SCAN, HISS and r²SCAN", "barrier_on_the_curves_eV": {"HSE06": "over 2.5", "DD-r²SCAN": "over 2.5", "HISS": "over 2.5", "r²SCAN": "over 2.5"}, "Marcus's_barrier_eV": {"HSE06": "over 2.5", "DD-r²SCAN": "over 2.5", "HISS": 2.33, "r²SCAN": "over 2.5"}, "emitted_light_eV": {"HSE06": 3.5, "DD-r²SCAN": 4.0, "HISS": 3.57, "r²SCAN": 3.42}, "its_width_at_0_K_eV": {"HSE06": 0.53, "DD-r²SCAN": 0.53, "HISS": 0.53, "r²SCAN": 0.52}, "absorbed_light_that_frees_the_carrier_eV": {"HSE06": 5.85, "DD-r²SCAN": 6.64, "HISS": 6.31, "r²SCAN": 5.43}, "doubts_on_the_cross_section": "In HSE06 the capture releases over three times its relaxation energy, where one vibration gives far too little, and other routes usually take over. An attractive centre often captures much faster through its hydrogen-like states.", "direct_multiphonon_cross_section_at_300_K_cm²": {"HSE06": "under 1e-24", "DD-r²SCAN": "under 1e-24", "HISS": "under 1e-24", "r²SCAN": "under 1e-24"}, "in_HSE06": {"coupling_eV_per_u½Å": 0.0016, "coupling_taken_at": "Bi_Si(0)", "Sommerfeld_factor_at_300_K": 18.0}}, "hole_capture": {"reaction": "Bi_Si(0) + h⁺ → Bi_Si(+1)", "centre": "neutral", "energy_released_eV": {"HSE06": 1.9, "DD-r²SCAN": 2.72, "HISS": 2.49, "r²SCAN": 1.15}, "barrier_on_the_curves_eV": {"r²SCAN": 0.01}, "Marcus's_barrier_eV": {"HSE06": 0.11, "DD-r²SCAN": 0.37, "HISS": 0.23, "r²SCAN": 0.01}, "emitted_light_eV": {"HSE06": 0.75, "DD-r²SCAN": 1.4, "HISS": 1.12, "r²SCAN": 0.2}, "its_width_at_0_K_eV": {"HSE06": 0.52, "DD-r²SCAN": 0.55, "HISS": 0.56}, "absorbed_light_that_frees_the_carrier_eV": {"HSE06": 3.09, "DD-r²SCAN": 4.05, "HISS": 3.86, "r²SCAN": 2.21}, "direct_multiphonon_cross_section_at_300_K_cm²": {"HSE06": 3.2e-17, "DD-r²SCAN": 8.1e-20, "HISS": 2.2e-18, "r²SCAN": 5.8e-16}, "its_range_among_the_hybrids_in_decades": 2.6, "in_HSE06": {"coupling_eV_per_u½Å": 0.0039, "coupling_taken_at": "Bi_Si(+1)", "Sommerfeld_factor_at_300_K": 1.0, "coefficient_at_300_K_cm³_per_s": 2.5e-10, "cross_section_cm²": {"150 K": 2.5e-17, "450 K": 4.5e-17}, "its_activation_energy_near_300_K_eV": 0.02}}, "agreement_between_methods": {"the_level_lies": {"in the gap's lower half": "HSE06, DD-r²SCAN, HISS and r²SCAN"}, "the_lower_barrier_on_the_curves_is": {"the hole's": "HSE06, DD-r²SCAN, HISS and r²SCAN"}, "the_electron's_capture_is": {"inverted": "HSE06, DD-r²SCAN, HISS and r²SCAN"}, "the_hole's_capture_is": {"inverted": "HSE06, DD-r²SCAN, HISS and r²SCAN"}, "range_of_λ_among_the_hybrids_as_percent_of_its_mean": 15}, "atoms_in_HSE06": {"orbital_that_takes_the_carrier": "By Löwdin's projections at x = 0.5 and one k-point, which can make like atoms differ, it has 33% on Bi1 (mostly s), 19% on O1 (mostly p), 17% on N1 (mostly p), 9% on N2 (mostly p) and 8% on N3 (mostly p), and 1% on the half of the atoms that is furthest from the defect.", "bonds_and_near_distances_that_change_most_Å_from_+1_to_0": ["O1–N1 3.43 → 3.95", "O1–Bi1 1.967 → 2.099", "N1–Bi1 2.005 → 2.106", "N3–Bi1 2.025 → 2.115", "N2–Bi1 2.010 → 2.096", "N1–Si1 1.728 → 1.680", "Si2–N1 1.729 → 1.685"], "columns": "atom | place at x = 0, in Å from the defect's middle | move to x = 1, in Å | moments at x = 0 and 1, in μB | Bader charges likewise", "nearest_atoms": ["Bi1 | 0.00 0.00 0.00 | 0.19 0.08 -0.06 | 0.00 0.22 | 2.33 1.99", "O1 | 1.81 0.62 0.47 | 0.20 0.07 0.31 | 0.00 0.28 | -1.35 -1.38", "N1 | -0.49 -0.23 -1.93 | -0.17 -0.07 -0.02 | 0.00 0.20 | -1.94 -2.06", "N2 | -1.27 1.30 0.87 | -0.02 -0.04 -0.02 | 0.00 0.08 | -1.98 -2.10", "N3 | -0.43 -1.79 0.84 | -0.04 0.06 -0.02 | 0.00 0.06 | -1.99 -2.11", "Si1 | -1.47 1.07 -2.51 | -0.04 -0.03 0.00 | 0.00 0.02 | 3.24 3.24", "Si2 | -0.09 -1.81 -2.51 | -0.06 0.01 0.00 | 0.00 0.01 | 3.24 3.24"]}, "curves_in_HSE06": {"columns": "x | Q in u½Å | the cell's energy in eV above its own minimum, of Bi_Si(+1) | of Bi_Si(0). Brackets mark a point that the curve leaves out, as one charge's electrons are changing their state there or before it, and a dash one that wasn't obtained.", "points": ["-1.72 | -6.72 | 2.621 | (5.217)", "-1.27 | -4.94 | 1.403 | 3.853", "-0.82 | -3.21 | 0.595 | 2.701", "-0.39 | -1.53 | 0.137 | 1.715", "0.00 | 0.00 | 0.000 | 0.952", "0.25 | 0.98 | 0.057 | 0.558", "0.50 | 1.95 | 0.228 | 0.257", "0.75 | 2.93 | 0.514 | 0.066", "1.00 | 3.90 | 0.908 | 0.000", "1.37 | 5.33 | 1.664 | 0.147", "1.74 | 6.78 | 2.594 | 0.601", "2.13 | 8.30 | (3.671) | 1.393", "2.55 | 9.94 | (4.944) | 2.584"]}, "host_crystal": {"primitive_cell_Å": ["0.0000 0.0000 4.8559", "4.4423 2.7505 0.0000", "-4.4423 2.7505 0.0000"], "supercell_matrix": [[-2, 2, 1], [-2, -2, -1], [0, -2, 1]], "nearest_image_Å": 13.5, "means_over_directions_in_r²SCAN": {"optical_permittivity": 3.21, "static_permittivity": 5.98, "mean_longitudinal_optical_phonon_meV": 130}, "masses_of_one_band_and_valley_in_HSE06": {"electron": {"density_of_states": 0.46, "harmonic_mean": 0.46}, "hole": {"density_of_states": 2.3, "harmonic_mean": 2.3}}}, "run_times": ["HSE06 relaxation and search for lower electronic states in our DFT code, 3 runs (160 atoms): 17 to 22 s each on one H100.", "HSE06 in our DFT code: both charges' relaxations, the points of both curves, and the searches for lower electronic states (160 atoms): 140 s on one H100.", "HSE06 relaxation of the perfect supercell, and band edges in the primitive cell, in our DFT code (160 atoms): 15 s on one H200.", "HSE06 electron–phonon couplings with the band edges in our DFT code (160 atoms): 118 s on one H100.", "DD-r²SCAN in our DFT code: both charges' relaxations, the points of both curves, and the searches for lower electronic states (160 atoms): 191 s on one H100.", "DD-r²SCAN relaxation of the perfect supercell, and band edges in the primitive cell, in our DFT code (160 atoms): 26 s on one H200.", "HISS in our DFT code: both charges' relaxations, the points of both curves, and the searches for lower electronic states (160 atoms): 193 s on one H100.", "HISS relaxation of the perfect supercell, and band edges in the primitive cell, in our DFT code (160 atoms): 36 s on one H200.", "r²SCAN in our DFT code: both charges' relaxations, the points of both curves, and the searches for lower electronic states (160 atoms): 686 s on 32 vCPUs (AMD EPYC 9755).", "r²SCAN relaxation of the perfect supercell, and band edges in the primitive cell, in our DFT code (160 atoms): 18 s on 32 vCPUs (AMD EPYC)."]}